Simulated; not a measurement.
{"material": "amorphous SiO₂/largely crystalline HfO₂ with an oxide layer of Sr, at 3.6×10¹⁴ cations/cm²", "family": "thinner and thicker dipole layers between amorphous silica and largely crystalline hafnia", "design": {"dopant": "Sr", "codopant": null, "share": 50, "cations": 4}, "added_cations_1e14_per_cm2": {"Sr": 3.63}, "method": "Learned potentials made this structure. NEP89 quenched the two films, and PET-MAD relaxed them, and then, with every mass set to 25 u, melted the middle of the stack at 5000 K, held it at 3200 K for 4.5 ps, cooled it to 1400 K in 9 ps and then to 100 K, and relaxed it. r²SCAN at 500 eV (PAW, Γ point, dipole correction) then relaxed it for up to 12 steps, towards 0.12 eV/Å. Atoms tagged 0 stayed where the potentials put them, and those tagged 2 moved as one body. The undoped stacks' and crystalline oxides' values were calculated beforehand in the DFT code, with the same PAW files. A threshold shift is the vacuum step of a blank, which is the same stack with a layer of HfO₂, less this stack's. The blank's layer has as many cations as this one. What HSE06 adds to the blank is taken from a blank with eight. No cell was tested for whether bonds still join the silica to the hafnia.", "check_against_measurements": "At this dose the method failed its check. With La, Al and Y, mean shifts from the blank were 0.165 V off, where predicting no shift gives 0.166, though the three came out in the measured order. From the stack with no layer, which wasn't the check's zero, they were 0.05 V off. The measured values were interpolated or scaled from other doses, and the other elements and quantities are unchecked at this one. Measured with Sr alone, in other stacks: the most negative of five caps of unknown dose (Kirsch et al., Applied Physics Letters, 2008), whose shifts were 0.25 to 0.6 V in size (Sivasubramani et al., VLSI Symposium 2007).", "limits": "There is no silicon channel, gate metal or fixed charge, and the layer was put at the interface by hand. The potentials have no explicit long-range electrostatics. PET-MAD's energies favour large dipoles more than r²SCAN's do, so it probably exaggerates differences between layers. The slab's free faces can set its gap. The melt's height is fixed by an assumed volume for each oxide, which the added thickness mostly repeats.", "note": "This is one small glass. Its step scatters from glass to glass by 0.6 to 1.2 V, depending on the layer, so only the mean of many is a prediction. A state's shares are as the DFT code divides it among the atoms, and another division would give other shares.", "zero_of_the_shifts": "The blank only adds HfO₂ to HfO₂, which should shift nothing, yet its vacuum step lies 0.21 ± 0.05 V from that of the stack with no layer, for an unknown cause. So the zero of these shifts is unsure by about that much, and those from the blank were mostly more negative than the measured ones.", "threshold_shift_of_all_cells_V": {"mean": -0.639, "standard_error": 0.076, "cells": 128, "mean_from_the_stack_with_no_layer": -0.425}, "r2SCAN": {"vacuum_step_hafnia_less_silica_eV": -0.164, "slab_gap_eV": 4.13, "highest_filled_state_shares": {"O": 0.93, "Si": 0.04, "Hf": 0.01, "Sr": 0.02}, "lowest_empty_state_shares": {"O": 0.64, "Si": 0.31, "Hf": 0.01, "Sr": 0.04}, "threshold_shift_V": -1.086, "largest_force_left_eV_per_angstrom": 0.069, "dopants": {"Sr": {"effective_coordination_number": 4.58, "oxygen_bond_angstrom": 2.538, "share_of_its_oxygens_on_Si": 0.78, "share_of_its_oxygens_on_Hf": 0.39}}, "Si_O_Si_bridges": 42, "oxygens_on_one_Si": 12, "O_O_bonds": 0}, "structure_from_the_learned_potentials": {"cell_angstrom": [10.5, 10.5, 28.0], "elements": "O O Si O O O O O O Si Si Si Si O O Si O Si O O O Si Si O O Si O O Si O O O O Si O Si Si O O Si O O O O O O O O Si O O O Si O O O O Si Si Si Si O Si Si O O O O O Si O O Hf O O Hf O Hf Hf O O O Hf Hf O O Hf O Hf O Hf O O O Hf O Hf O O O O O Hf O O O O O O O O O O O O O O O O Hf O O Hf Hf O O O Hf O O Hf Hf O O O Hf O O Hf Hf O Hf Hf Hf O O Sr Sr O Sr O Sr", "tags": "11001001010010001110111011101010100111100110100101100101011000010011101021212121212121112222221211111221222211121111211111121122221122221221212211111111", "positions_angstrom": [[0.908, 4.505, 11.184], [4.705, 8.407, 10.049], [0.344, 5.976, 6.311], [9.718, 9.804, 5.499], [6.026, 4.769, 10.672], [4.152, 6.838, 7.998], [7.251, 0.693, 5.384], [10.24, 2.334, 10.52], [0.529, 8.757, 7.618], [9.052, 8.109, 10.411], [0.458, 9.596, 8.99], [3.5, 6.407, 6.571], [7.694, 7.991, 12.708], [6.832, 5.11, 6.861], [0.654, 3.058, 8.042], [5.507, 4.121, 6.729], [7.422, 7.888, 10.14], [2.186, 6.668, 14.145], [7.833, 5.596, 9.209], [6.113, 8.684, 8.003], [3.441, 4.741, 10.379], [4.877, 3.905, 9.895], [7.55, 5.371, 10.804], [4.323, 5.068, 6.114], [3.483, 6.187, 15.155], [3.341, 1.869, 11.257], [6.152, 6.71, 15.122], [5.189, 3.599, 8.237], [0.821, 2.06, 9.338], [5.562, 2.706, 5.857], [9.921, 6.832, 10.209], [8.28, 10.356, 7.587], [8.012, 8.598, 16.615], [6.818, 10.139, 8.27], [4.544, 0.043, 5.467], [2.453, 4.483, 11.762], [5.042, 5.498, 15.176], [6.277, 8.765, 12.218], [9.47, 9.441, 9.623], [5.759, 1.071, 6.021], [3.595, 9.379, 7.618], [7.557, 6.389, 12.219], [4.732, 2.442, 10.575], [9.48, 6.137, 7.24], [2.869, 3.05, 12.331], [8.721, 3.647, 7.591], [3.735, 7.748, 5.609], [1.498, 8.98, 10.04], [0.486, 8.895, 5.984], [2.294, 2.032, 9.978], [8.62, 4.268, 11.263], [1.92, 6.02, 6.788], [4.563, 8.34, 8.422], [9.945, 3.199, 13.155], [1.916, 9.595, 5.539], [6.93, 0.23, 15.375], [0.292, 7.362, 5.414], [6.195, 8.876, 10.588], [8.202, 9.709, 15.372], [8.717, 0.44, 6.115], [3.476, 9.358, 5.989], [0.119, 4.393, 5.832], [10.071, 3.192, 6.826], [10.057, 3.555, 11.633], [9.642, 1.796, 6.114], [0.574, 0.648, 8.614], [2.492, 5.729, 12.785], [6.632, 10.29, 9.894], [4.831, 2.623, 16.968], [8.234, 5.179, 7.728], [9.042, 8.578, 11.999], [5.866, 0.78, 7.617], [6.691, 5.772, 21.09], [2.559, 8.185, 13.758], [4.943, 6.886, 20.799], [6.758, 6.884, 17.178], [6.69, 4.399, 22.562], [4.952, 4.01, 18.516], [1.444, 3.108, 22.19], [4.902, 7.933, 16.995], [3.193, 4.4, 22.561], [6.75, 8.219, 18.738], [8.443, 8.359, 22.186], [3.172, 1.473, 17.403], [1.445, 9.614, 20.603], [1.597, 0.044, 16.962], [8.348, 4.125, 18.266], [6.69, 2.952, 18.753], [3.191, 5.772, 21.087], [3.192, 9.649, 22.562], [10.192, 0.526, 21.086], [10.192, 4.402, 22.563], [3.193, 1.958, 22.616], [6.693, 7.208, 22.615], [1.448, 9.228, 18.484], [1.444, 4.363, 20.606], [0.042, 6.562, 16.93], [10.195, 5.409, 18.815], [5.017, 5.335, 16.877], [5.504, 4.279, 14.332], [8.543, 5.771, 16.78], [8.441, 4.364, 20.607], [8.443, 3.108, 22.189], [10.086, 8.162, 18.281], [10.193, 1.96, 22.614], [3.192, 7.208, 22.612], [4.943, 1.637, 20.799], [10.193, 7.211, 22.614], [7.886, 3.059, 16.534], [3.212, 8.194, 18.865], [1.658, 7.844, 16.944], [8.441, 9.613, 20.602], [6.489, 0.262, 18.894], [10.373, 0.161, 18.904], [4.699, 0.1, 16.871], [3.196, 0.237, 18.999], [8.442, 6.888, 20.798], [3.397, 5.506, 18.991], [6.715, 5.522, 18.8], [6.6, 1.506, 17.12], [7.876, 8.576, 14.185], [3.129, 2.962, 18.811], [10.367, 1.158, 17.037], [6.692, 0.523, 21.089], [1.609, 5.305, 17.126], [1.467, 2.524, 16.876], [10.192, 9.652, 22.555], [1.444, 8.359, 22.186], [4.942, 9.61, 20.605], [1.444, 1.64, 20.799], [8.435, 9.426, 18.531], [1.269, 3.905, 18.495], [4.943, 4.361, 20.604], [6.693, 1.958, 22.615], [6.693, 9.65, 22.561], [4.943, 8.356, 22.188], [9.992, 2.862, 18.347], [8.442, 1.639, 20.798], [3.192, 0.523, 21.09], [3.261, 6.711, 17.418], [1.442, 6.888, 20.797], [4.93, 9.366, 18.508], [10.192, 5.774, 21.09], [4.943, 3.107, 22.188], [8.442, 0.63, 17.496], [0.741, 6.451, 14.875], [1.596, 6.572, 9.632], [7.989, 4.188, 14.339], [3.315, 0.478, 11.984], [1.362, 9.723, 12.405], [9.669, 10.414, 15.395], [4.916, 9.072, 14.696]]}, "structure_after_r2SCAN": {"cell_angstrom": [10.5, 10.5, 28.0], "elements": "O O Si O O O O O O Si Si Si Si O O Si O Si O O O Si Si O O Si O O Si O O O O Si O Si Si O O Si O O O O O O O O Si O O O Si O O O O Si Si Si Si O Si Si O O O O O Si O O Hf O O Hf O Hf Hf O O O Hf Hf O O Hf O Hf O Hf O O O Hf O Hf O O O O O Hf O O O O O O O O O O O O O O O O Hf O O Hf Hf O O O Hf O O Hf Hf O O O Hf O O Hf Hf O Hf Hf Hf O O Sr Sr O Sr O Sr", "tags": "11001001010010001110111011101010100111100110100101100101011000010011101021212121212121112222221211111221222211121111211111121122221122221221212211111111", "positions_angstrom": [[0.964, 4.38, 11.116], [4.746, 8.373, 10.048], [0.344, 5.976, 6.311], [9.718, 9.804, 5.499], [6.08, 4.443, 10.686], [4.152, 6.838, 7.998], [7.251, 0.693, 5.384], [10.293, 2.203, 10.495], [0.529, 8.757, 7.618], [9.122, 7.997, 10.229], [0.458, 9.596, 8.99], [3.5, 6.407, 6.571], [7.823, 7.706, 12.517], [6.832, 5.11, 6.861], [0.654, 3.058, 8.042], [5.507, 4.121, 6.729], [7.484, 7.848, 10.017], [2.444, 6.372, 14.005], [7.816, 5.495, 9.228], [6.113, 8.684, 8.003], [3.499, 4.554, 10.277], [4.898, 3.694, 9.87], [7.56, 5.083, 10.768], [4.323, 5.068, 6.114], [3.784, 5.744, 14.881], [3.348, 1.689, 11.191], [6.518, 5.964, 14.901], [5.189, 3.599, 8.237], [0.866, 2.038, 9.305], [5.562, 2.706, 5.857], [10.027, 6.776, 9.881], [8.28, 10.356, 7.587], [8.423, 7.957, 16.374], [6.818, 10.139, 8.27], [4.544, 0.043, 5.467], [2.525, 4.296, 11.636], [5.27, 4.89, 14.906], [6.43, 8.597, 12.155], [9.469, 9.426, 9.591], [5.759, 1.071, 6.021], [3.595, 9.379, 7.618], [7.555, 6.173, 12.022], [4.752, 2.213, 10.501], [9.48, 6.137, 7.24], [2.911, 2.887, 12.264], [8.721, 3.647, 7.591], [3.735, 7.748, 5.609], [1.487, 8.987, 10.063], [0.486, 8.895, 5.984], [2.348, 1.99, 9.896], [8.704, 4.072, 11.245], [1.92, 6.02, 6.788], [4.563, 8.34, 8.422], [10.129, 2.997, 13.103], [1.916, 9.595, 5.539], [7.27, -0.356, 15.168], [0.292, 7.362, 5.414], [6.274, 8.808, 10.538], [8.541, 9.13, 15.176], [8.717, 0.44, 6.115], [3.476, 9.358, 5.989], [0.119, 4.393, 5.832], [10.071, 3.192, 6.826], [10.162, 3.405, 11.595], [9.642, 1.796, 6.114], [0.574, 0.648, 8.614], [2.665, 5.63, 12.528], [6.66, 10.26, 9.897], [5.212, 1.937, 16.719], [8.234, 5.179, 7.728], [9.184, 8.293, 11.856], [5.866, 0.78, 7.617], [7.059, 5.029, 20.828], [2.793, 7.918, 13.746], [5.31, 6.142, 20.537], [7.125, 6.209, 16.923], [7.058, 3.656, 22.3], [5.31, 3.319, 18.249], [1.812, 2.365, 21.928], [5.276, 7.245, 16.756], [3.561, 3.656, 22.298], [7.132, 7.521, 18.48], [8.811, 7.616, 21.924], [3.536, 0.794, 17.144], [1.813, 8.871, 20.341], [1.946, -0.622, 16.686], [8.719, 3.441, 18.02], [7.065, 2.261, 18.522], [3.559, 5.029, 20.825], [3.56, 8.906, 22.3], [10.56, -0.218, 20.824], [10.56, 3.659, 22.3], [3.561, 1.215, 22.354], [7.061, 6.465, 22.352], [1.825, 8.561, 18.234], [1.812, 3.62, 20.344], [0.372, 5.93, 16.701], [10.559, 4.709, 18.568], [5.239, 4.646, 16.587], [5.606, 3.678, 13.999], [8.898, 5.106, 16.531], [8.809, 3.62, 20.345], [8.811, 2.365, 21.927], [10.449, 7.489, 18.06], [10.56, 1.217, 22.352], [3.56, 6.465, 22.35], [5.31, 0.894, 20.537], [10.56, 6.468, 22.352], [8.217, 2.415, 16.294], [3.589, 7.49, 18.629], [2.019, 7.187, 16.73], [8.809, 8.87, 20.34], [6.885, -0.449, 18.631], [10.737, -0.518, 18.641], [5.048, -0.591, 16.634], [3.548, -0.475, 18.729], [8.81, 6.145, 20.536], [3.706, 4.765, 18.727], [7.034, 4.815, 18.498], [6.971, 0.845, 16.902], [8.069, 8.011, 14.041], [3.499, 2.247, 18.553], [10.746, 0.515, 16.785], [7.06, -0.22, 20.827], [1.947, 4.655, 16.831], [1.851, 1.868, 16.603], [10.56, 8.908, 22.293], [1.812, 7.615, 21.924], [5.31, 8.867, 20.343], [1.812, 0.897, 20.537], [8.806, 8.757, 18.28], [1.666, 3.25, 18.211], [5.311, 3.618, 20.342], [7.061, 1.215, 22.353], [7.061, 8.906, 22.299], [5.311, 7.613, 21.926], [10.371, 2.188, 18.06], [8.81, 0.896, 20.536], [3.56, -0.22, 20.828], [3.603, 6.036, 17.19], [1.81, 6.145, 20.535], [5.3, 8.661, 18.26], [10.559, 5.031, 20.828], [5.311, 2.364, 21.926], [8.831, -0.062, 17.192], [1.009, 6.018, 14.673], [1.78, 6.612, 9.788], [8.12, 3.723, 14.217], [3.251, 0.298, 11.896], [1.376, 9.538, 12.598], [10.022, 9.815, 15.034], [5.197, 8.533, 14.553]]}, "run_times": ["melt and quench of 2 cells with the learned potential PET-MAD, 64 runs (152 atoms): 2,214 to 6,472 s each on 4 vCPUs (AMD EPYC, Intel Xeon).", "r²SCAN relaxation, 128 runs (152 atoms): 79 to 532 s each on 16 vCPUs (AMD EPYC, Intel Xeon).", "HSE06 single point, 4 runs (152 atoms): 392 to 471 s each on 16 vCPUs (AMD EPYC)."]}